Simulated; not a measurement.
{"formula": "Cs2NiCrS4", "space_group": "Fddd", "property": "band gap", "method": {"name": "HSE06, without phonons or spin–orbit coupling", "program": "dft", "known_error": "In our tests on 44 magnetic insulators of 3d metals, HSE06 missed the measured gap, mostly an edge of absorption, by 0.7 eV on average, and was usually too wide."}, "notes": ["The least direct gap is taken within one spin.", "HSE06's band edges were sought on its k-mesh, at points where the ground state's bands lie at or near their edges, and where its own levels pointed to a narrower gap. So a place that symmetry doesn't fix is usually taken from those bands, and is only rough.", "HSE06 can open a false gap in a magnetic chalcogenide, pnictide or intermetallic compound of V, Cr, Fe, Co or Ni that is really a metal, or make a real gap far too wide: in one of our tests three times the measured one.", "Coordinates of k are in the reciprocal axes of the conventional cell.", "The remaining notes are on the crystal's structure and ground state.", "r²SCAN's large moments can open a gap in a chalcogenide or pnictide of Fe, Co or Ni that is really a metal, as FeSe is, though a real gap may also be over twice as wide.", "r²SCAN+rVV10 can choose the wrong magnetic order, or give one to a crystal that really has none."], "caution": "Some of these results are doubtful; see the notes after them.", "structure": {"origin_choice": 2, "cell": {"a": 5.221, "b": 13.986, "c": 23.861}, "sites": [["Cs", "16g", 0.125, 0.125, 0.4469], ["Ni", "8a", 0.125, 0.125, 0.125], ["Cr", "8b", 0.125, 0.125, 0.625], ["S", "32h", 0.1139, 0.2876, 0.9258]], "relaxed_in": "r²SCAN+rVV10", "starting_structure": "a calculated one from the Alexandria database"}, "values": {"band_gap_eV": 0.91, "gap_type": "indirect", "valence_top_at": "near k = (0.5, 0.02, 0.04)", "conduction_bottom_at": "Γ", "least_direct_gap_eV": 1.16, "least_direct_gap_at": "Γ", "sizes_of_the_largest_moments_within_atomic_spheres_μB": {"Cr": 1.5, "Ni": 1.17}}, "ground_state": {"method": "r²SCAN+rVV10", "program": "dft", "energy_above_hull_meV_per_atom": 40, "band_gap_eV": 0.22, "magnetic_order": "ferrimagnetic"}, "notes_on_the_results": {"notes": ["Both edges belong to the spin of the negative moments.", "HSE06's state is the lower of two that were found with the d or f orbitals filled differently, by 37 meV per atom.", "The moments change markedly in HSE06: one on Cr is 1.50 μB, against 0.40 μB in r²SCAN+rVV10."]}, "run_times": {"this_property": ["HSE06 single point with band energies (16 atoms, 24 k-points, bands at 3 k-points, spin-polarised): 2.0 min on 16 vCPUs (Intel Xeon).", "HSE06 single point with band energies, 2 runs (16 atoms, 24 k-points, spin-polarised): 58 s (bands at 7 k-points) and 64 s (bands at 3 k-points) on 32 vCPUs.", "PBEsol+U single point, 4 runs (16 atoms, 9 k-points, spin-polarised): 10 to 41 s each on 4 vCPUs (Intel Xeon), summing to 1.7 min.", "PBEsol+U search for the lowest filling of the orbitals (16 atoms, 9 k-points, spin-polarised, light settings): 3.1 min on 4 vCPUs (Intel Xeon).", "Together these used 2.0 vCPU-hours."]}}